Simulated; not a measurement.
{"series": "infrared bands: on α-cristobalite SiO₂(101) with 4.9 single silanols per nm²: first SiMe₃(NMe₂) binds at O–H and loses NMe₂ as HNMe₂; and in this step a precursor of Si displaces the grafted silyl group, which leaves with Cl", "what_changes": "the rest of the precursor", "about": "These values are gathered from the members' own records, and the series may have further members that aren't given here. A pair of members is compared in the methods that have both. The methods disagree on it if two put it in opposite orders, each by more than any stated margin, and it's otherwise too close to tell if one is within that margin. Signs are counted likewise. A percentage is null where the mean size is within the margin. Agreement between methods doesn't show that they're right.", "quantities": [{"quantity": "the harmonic wavenumber of the highest heavy-atom stretch of OH on A, after the step, in cm⁻¹", "methods_and_checks": ["Plane-wave PAW DFT on slabs in VASP 6.6.1, with each method's force constants at its own minimum, for the atoms around the named group alone. In the quantity's name, M stands for an added group's central atom, A for one of the face's own atoms other than C, N, O or a chalcogen, and Hal for a halogen. A mean is over r²SCAN+rVV10's modes of that motion, by our code's assignment, whatever their phase or intensity, so neither it nor a highest mode need be where a member's band peaks. The other methods' modes are matched to those. Anharmonicity, which these values lack, lowers a stretch of H by about 4%, or more if it's hydrogen-bonded. Against 27 measured bands of groups on oxides and nitrides, mostly as powders or films, r²SCAN+rVV10's wavenumbers (with anharmonicity for stretches of H, and otherwise harmonic) are a median 1.5% off, or 27 cm⁻¹, with 11 too high. 25 are within 6%, and the worst is 9% off. Of 24 differences of 20 cm⁻¹ or more between like bands, 19 have the right sign, and their median error is 60%. 2 more measured bands couldn't be matched with a calculated one. 1 hadn't finished, and couldn't turn the verdict. That missed our marks, which were a median of 2.5%, nine in ten within 6%, four signs in five, and differences to 50%."], "members": [{"member": "SiCl₄", "note": "Here it's the highest heavy-atom stretch of OH on Si.", "r²SCAN+rVV10": 988.0, "rev-vdW-DF2": 965.0, "PBEsol": 976.0, "HSE06-D3(BJ)": 993.0}, {"member": "SiH₂Cl₂", "note": "Here it's the highest heavy-atom stretch of OH on Si.", "r²SCAN+rVV10": 959.0, "rev-vdW-DF2": 936.0, "PBEsol": 943.0}, {"member": "Si₂Cl₆", "note": "Here it's the highest heavy-atom stretch of OH on Si.", "r²SCAN+rVV10": 985.0, "rev-vdW-DF2": 958.0, "PBEsol": 966.0}], "agreement": {"margin": 10.0, "all methods": {"on_each_member's_sign": {"agree": 3, "disagree": 0}, "on_each_pair's_order": {"agree": 2, "disagree": 0, "too_close_to_tell": 1}}, "rev-vdW-DF2 against r²SCAN+rVV10": {"on_each_member's_sign": {"agree": 3, "disagree": 0}, "on_each_pair's_order": {"agree": 2, "disagree": 0, "too_close_to_tell": 1}, "mean_difference": -24.3, "mean_absolute_difference_as_percent_of_the_mean_size": 2.5, "mean_absolute_difference_in_changes_between_members_as_percent_of_their_mean_size": 13.8}, "PBEsol against r²SCAN+rVV10": {"on_each_member's_sign": {"agree": 3, "disagree": 0}, "on_each_pair's_order": {"agree": 2, "disagree": 0, "too_close_to_tell": 1}, "mean_difference": -15.7, "mean_absolute_difference_as_percent_of_the_mean_size": 1.6, "mean_absolute_difference_in_changes_between_members_as_percent_of_their_mean_size": 24.1}}}, {"quantity": "the harmonic wavenumber of the highest heavy-atom stretch of Hal on M, after the step, in cm⁻¹", "methods_and_checks": ["Plane-wave PAW DFT on slabs in VASP 6.6.1, with each method's force constants at its own minimum, for the atoms around the named group alone. In the quantity's name, M stands for an added group's central atom, A for one of the face's own atoms other than C, N, O or a chalcogen, and Hal for a halogen. A mean is over r²SCAN+rVV10's modes of that motion, by our code's assignment, whatever their phase or intensity, so neither it nor a highest mode need be where a member's band peaks. The other methods' modes are matched to those. Anharmonicity, which these values lack, lowers a stretch of H by about 4%, or more if it's hydrogen-bonded. Against 27 measured bands of groups on oxides and nitrides, mostly as powders or films, r²SCAN+rVV10's wavenumbers (with anharmonicity for stretches of H, and otherwise harmonic) are a median 1.5% off, or 27 cm⁻¹, with 11 too high. 25 are within 6%, and the worst is 9% off. Of 24 differences of 20 cm⁻¹ or more between like bands, 19 have the right sign, and their median error is 60%. 2 more measured bands couldn't be matched with a calculated one. 1 hadn't finished, and couldn't turn the verdict. That missed our marks, which were a median of 2.5%, nine in ten within 6%, four signs in five, and differences to 50%."], "members": [{"member": "SiCl₄", "note": "Here it's the highest heavy-atom stretch of Cl on Si.", "r²SCAN+rVV10": 614.0, "rev-vdW-DF2": 594.0, "PBEsol": 611.0, "HSE06-D3(BJ)": 620.0}, {"member": "SiH₂Cl₂", "note": "Here it's the highest heavy-atom stretch of Cl on Si.", "r²SCAN+rVV10": 525.0, "rev-vdW-DF2": 504.0, "PBEsol": 512.0}], "agreement": {"margin": 10.0, "all methods": {"on_each_member's_sign": {"agree": 2, "disagree": 0}, "on_each_pair's_order": {"agree": 1, "disagree": 0}}, "rev-vdW-DF2 against r²SCAN+rVV10": {"on_each_member's_sign": {"agree": 2, "disagree": 0}, "on_each_pair's_order": {"agree": 1, "disagree": 0}, "mean_difference": -20.5, "mean_absolute_difference_as_percent_of_the_mean_size": 3.6, "mean_absolute_difference_in_changes_between_members_as_percent_of_their_mean_size": 1.1}, "PBEsol against r²SCAN+rVV10": {"on_each_member's_sign": {"agree": 2, "disagree": 0}, "on_each_pair's_order": {"agree": 1, "disagree": 0}, "mean_difference": -8.0, "mean_absolute_difference_as_percent_of_the_mean_size": 1.4, "mean_absolute_difference_in_changes_between_members_as_percent_of_their_mean_size": 11.2}}}]}